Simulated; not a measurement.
{"formula": "La11Ni4Sn6", "space_group": "C2/m", "property": "Mössbauer parameters", "of": {"nucleus": "119Sn"}, "method": {"name": "r²SCAN", "program": "dft", "known_error": "In our tests its isomer shifts missed 27 measured ones by 0.12 mm/s on average, and its splittings were typically a quarter off, and too large for tin(II)."}, "notes": ["The parameters are for atoms at rest. Velocities are for the γ ray of 23.87 keV. The splitting has the sign of eQVzz, for the excited level's tabulated quadrupole moment Q of −132 mb (Stone, IAEA, INDC(NDS)-0833, 2021). A site's number counts its element's sites in the structure's order.", "The isomer shift is against CaSnO₃ or SnO₂, from the density at the nucleus by a straight line that is fitted to the measured shifts of 27 sites. How well it ranks similar crystals hasn't been tested.", "Spin–orbit coupling is left out, which can move the gradients at and beside Sn. In our tests it moved some heavy elements' by next to nothing, and Bi's in Bi₂Se₃ by over half.", "Where the asymmetry is near 1, the signs and Vzz's axis say little."], "structure": {"cell": {"a": 19.156, "b": 4.596, "c": 14.777, "beta": 106.74}, "sites": [["La", "2a", 0, 0, 0], ["La", "4i", 0.0933, 0, 0.285], ["La", "4i", 0.1497, 0, 0.8568], ["La", "4i", 0.211, 0, 0.6002], ["La", "4i", 0.3375, 0, 0.9213], ["La", "4i", 0.4533, 0, 0.38], ["Ni", "4i", 0.0561, 0, 0.4762], ["Ni", "4i", 0.246, 0, 0.0428], ["Sn", "4i", 0.2582, 0, 0.2322], ["Sn", "4i", 0.3695, 0, 0.5501], ["Sn", "4i", 0.4843, 0, 0.1507]], "relaxed_in": "r²SCAN", "starting_structure": "a guess, made by putting other elements into another crystal's structure, and relaxing or resizing it with learned potentials"}, "values": {"sites": {"Sn1": {"isomer_shift_mm_per_s": 1.85, "quadrupole_splitting_mm_per_s": -0.53, "Vzz_1e21_V_per_m2": 6.04, "asymmetry": 0.58, "Vzz_axis": "at 62° to its shortest bond (to Ni)"}, "Sn2": {"isomer_shift_mm_per_s": 1.83, "quadrupole_splitting_mm_per_s": -0.55, "Vzz_1e21_V_per_m2": 6.33, "asymmetry": 0.58, "Vzz_axis": "along b"}, "Sn3": {"isomer_shift_mm_per_s": 1.89, "quadrupole_splitting_mm_per_s": -0.51, "Vzz_1e21_V_per_m2": 5.54, "asymmetry": 0.84, "Vzz_axis": "at 80° to its shortest bond (to La)"}}, "mean_isomer_shift_mm_per_s": 1.86}, "ground_state": {"method": "r²SCAN", "program": "dft", "energy_above_hull_meV_per_atom": 6, "magnetic_order": "none"}, "notes_on_the_results": {"notes": ["By Löwdin's projections, Sn1's valence shell holds 1.40 s and 3.23 p electrons, of which the p orbital along the axis of Vzz holds 1.06 electrons, and the two across it 1.08 each on average; Sn2's valence shell holds 1.36 s and 3.22 p electrons, of which the p orbital along the axis of Vzz holds 1.04 electrons, and the two across it 1.09 each on average; Sn3's valence shell holds 1.40 s and 3.25 p electrons, of which the p orbital along the axis of Vzz holds 1.08 electrons, and the two across it 1.09 each on average. These counts move charge from anions to cations, so they compare only between sites with like neighbours, and to about 0.03 electron. In our tests an imbalance of under 0.2 electron followed the gradient poorly. In a few test crystals an s electron was worth about +3.6 mm/s of shift, and a p electron −0.4."]}, "run_times": {"this_property": ["r²SCAN single point with electric field gradients, 2 runs (21 atoms): 43 s (180 k-points) and 65 s (400 k-points) on 16 vCPUs (AMD EPYC).", "r²SCAN single point (21 atoms, 180 k-points): 60 s on 16 vCPUs (AMD EPYC).", "Together these used 45 vCPU-minutes."]}}